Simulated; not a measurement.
{"formula": "GeTa(PO4)3", "space_group": "R3c", "property": "electronic permittivity and Born charges", "method": {"name": "HSE06 perturbation theory, with the ions held, on the structure from r²SCAN", "program": "dft", "known_error": "In our tests of HSE06 on 19 crystals without moments, the electronic permittivity was typically 2% from the measured one, and at worst 35% too low."}, "notes": ["The indices and the reflectance, at normal incidence, hold well below the gap and above the vibrations, and the polarisability is by Clausius and Mossotti's relation. A single permittivity is a mean over directions, and the single index and the reflectance follow from the mean electronic permittivity. The principal indices are listed lowest first, and the birefringence is their spread.", "Tensors have x along a and y in the plane of a and b, and a Born tensor is that of the atom at its site's listed position, with a row for each direction of the field. An element's sites are numbered in the structure's order.", "The values leave out spin–orbit coupling.", "The remaining notes are on the crystal's structure and ground state.", "In a wide-gap oxide of Ti, V, Nb, Ta, Mo or W, the gap in r²SCAN is typically 0 to 15% below the measured edge of absorption, by our tests.", "With spin–orbit coupling a gap in r²SCAN is usually too narrow, so it needn't be nearer the real one than the gap without."], "caution": "Some of these results are doubtful; see the notes after them.", "structure": {"cell": {"a": 8.468, "c": 21.716}, "sites": [["Ge", "6a", 0, 0, -0.0006], ["Ta", "6a", 0, 0, 0.2163], ["P", "18b", 0.0222, 0.2925, 0.104], ["O", "18b", 0.0166, 0.2038, 0.7625], ["O", "18b", 0.0516, 0.2049, 0.0472], ["O", "18b", 0.1608, 0.4727, 0.8279], ["O", "18b", 0.1923, 0.4747, 0.1133]], "relaxed_in": "r²SCAN", "starting_structure": "a calculated one from the Materials Project"}, "values": {"electronic_permittivity": 2.82, "refractive_index": 1.68, "principal_refractive_indices": [1.661, 1.69, 1.69], "birefringence": 0.029, "reflectance_below_the_gap": 0.064, "electronic_polarisability_Å3_per_formula_unit": 20.3, "electronic_permittivity_tensor": [[2.85, 0, 0], [0, 2.85, 0], [0, 0, 2.76]], "born_charges_e": [{"site": "Ge", "mean": 4.65, "tensor": [[4.68, -0.4, 0], [0.4, 4.68, 0], [0, 0, 4.58]]}, {"site": "Ta", "mean": 6.81, "tensor": [[6.93, -0.12, 0], [0.12, 6.93, 0], [0, 0, 6.57]]}, {"site": "P", "mean": 4.29, "tensor": [[4.51, -0.45, 0.54], [-0.23, 4.28, -0.23], [1.12, 0.1, 4.07]]}, {"site": "O1", "mean": -2.3, "tensor": [[-1.47, 1.03, 0.43], [1.23, -3.8, -1.14], [0.74, -1.53, -1.63]]}, {"site": "O2", "mean": -1.79, "tensor": [[-1.47, 0.52, 0.5], [0.43, -1.77, -0.78], [0.38, -0.71, -2.13]]}, {"site": "O3", "mean": -2.15, "tensor": [[-1.5, -0.66, -0.81], [-0.84, -2.34, -1.56], [-0.75, -1.29, -2.62]]}, {"site": "O4", "mean": -1.86, "tensor": [[-1.41, -0.66, -0.33], [-0.67, -2.78, -0.58], [-0.47, -0.79, -1.4]]}]}, "ground_state": {"method": "r²SCAN", "program": "dft", "energy_above_hull_meV_per_atom": 0, "magnetic_order": "none"}, "notes_on_the_results": {"notes": ["The structure's stability wasn't tested in HSE06. In r²SCAN a vibration at Γ is imaginary, at 42i cm⁻¹."]}, "run_times": {"this_property": ["HSE06 single point (34 atoms, 9 k-points): 17 s on 16 vCPUs (AMD EPYC).", "HSE06 DFPT permittivity and Born charges with their ground state (34 atoms, 9 k-points, further k-points of its own for the field's response): 82 s on 16 vCPUs (AMD EPYC).", "Together these used 26 vCPU-minutes."]}}